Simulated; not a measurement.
{"material": "amorphous Mg₀.₈Ti₀.₂O₁.₀₃N₀.₁₁ on InP", "family": "amorphous insulators on silicon, germanium and other cubic channels", "design": {"channel": "InP", "host": "Mg", "guest": "Ti", "share": 0.2, "nitrogen": 0.1}, "what": "one periodic stack of amorphous Mg₀.₈Ti₀.₂O₁.₀₃N₀.₁₁ and InP(001), with two interfaces", "formula": "In48Mg64Ti16N10O93P40", "method": "A stack is periodic, with two abrupt interfaces on InP(001), and has no native oxide, interlayer, hydrogen or fixed charge. Both of the channel's faces end in In. The insulator has just enough extra anions to take the electrons of the faces' cut bonds. The insulator was melted and quenched between the faces by the learned potential PET-MAD, with every mass set to 25 u, under restraints that keep the channel whole, its back bonds free of anions, the anions apart and the film unpolarised. Then r²SCAN relaxed it for up to about eight steps at one k-point, with the channel's inner planes held, and lined up the two sides by the potentials at their atoms. The insulator's edges are medians over 6 cells of the glass alone, which PET-MAD quenched and r²SCAN relaxed. They are from PBE0 with 1/ε∞ of exact exchange, in one snapshot of PET-MAD's zero-point and 300 K vibrations. The channel's edges are HSE06's at r²SCAN's lattice, with the valence edge raised as spin–orbit coupling raises r²SCAN's. The code is our DFT code, but for the channel's lattice and spin–orbit shift and the glass's ε∞, which are VASP's.", "check_against_measurements": {"summary": "This method failed its check, against internal photoemission from one group on 12 channels and photoemission from seven groups on silicon. Between channels, a change in the insulator's conduction edge over the channel's valence edge was 0.68 eV off (root mean square), where 0.5 was allowed and predicting no change gives 0.70. A change of insulator was 0.69 eV off for electrons, against 0.64, and 0.87 for holes, against 0.92. Without silica, both were about twice as far off as predicting no change. Against internal photoemission, the conduction edges of insulators other than silica lay 0.5 eV too low on silicon, on average, and 0.5 eV too high on germanium. Barriers for holes were 0.7 eV too high on average, and Al₂O₃'s and HfO₂'s on silicon 0.9 to 2.3 eV too high. Nine of the alloy channels weren't compared, SiGe among them. The channel's gap, which the barrier for electrons subtracts, is unchecked, as are the density, the permittivity and the bonds.", "properties": {}}, "caveats": ["The potential feels no long-range field, and it sets where the ions near the interface end up, and so the interface's dipole. Melting eight pairs again in r²SCAN moved their mean barriers by up to 0.7 eV, and the standard errors leave that out.", "A stack has a gap if r²SCAN gives it over 0.3 eV at its one k-point. The others are averaged in, and the mean is unsound if they are the majority.", "By our own rule, a cell is partly crystallised if its cations' strongest Bragg peak is over half a perfect crystal's. Glassy ones have 0.15 to 0.4 of it, and some lie between.", "The hybrid's gaps of these glasses can miss those of real films by about 2 eV either way. Silica's is 9.9 eV against a measured 8.9 (Afanas'ev and Stesmans, 2000)."], "this_stack": {"electron_barrier_ev": 2.456, "hole_barrier_ev": 1.521, "r2scan_gap_at_one_k_point_ev": 1.378}, "mean_of_all_stacks": {"electron_barrier_ev": 2.229, "hole_barrier_ev": 1.75, "percent_with_a_gap": 100.0}, "partly_crystallised": false, "strongest_bragg_peak_of_the_cations": 0.223, "mean_atom_of_the_channel_faces": {"bonds_to_insulator_anions": 2.062, "bonds_to_insulator_cations": 0.625, "bonds_along_the_face": 0.0, "share_with_under_four_bonds": 0.0}, "largest_force_left_ev_angstrom": 0.1, "quench_ps": 13.8, "structure_from_learned_potential": {"lattice_angstrom": [[11.81, 0.0, 0.0], [0.0, 11.81, 0.0], [0.0, 0.0, 33.09]], "sites_fractional": [["In", 0.0345, 0.013, 0.4497], ["In", 0.2217, 0.2376, 0.4488], ["In", 0.0013, 0.5162, 0.4425], ["In", 0.2384, 0.7488, 0.4488], ["In", 0.4377, 0.9687, 0.4509], ["In", 0.7886, 0.2745, 0.4506], ["In", 0.5294, 0.5122, 0.4515], ["In", 0.7223, 0.7367, 0.4456], ["P", 0.1225, 0.3776, 0.4012], ["P", 0.3678, 0.1292, 0.4042], ["P", 0.1268, 0.8746, 0.4004], ["P", 0.3765, 0.6189, 0.4071], ["P", 0.6362, 0.3741, 0.4049], ["P", 0.8818, 0.1204, 0.4072], ["P", 0.6101, 0.8834, 0.4063], ["P", 0.8669, 0.6344, 0.4002], ["In", 0.9982, 0.2482, 0.3575], ["In", 0.2513, 0.0029, 0.3566], ["In", 0.9996, 0.7531, 0.3563], ["In", 0.2539, 0.501, 0.3581], ["In", 0.5021, 0.2512, 0.3596], ["In", 0.7475, 0.9999, 0.3599], ["In", 0.4971, 0.7474, 0.3591], ["In", 0.7493, 0.4989, 0.3565], ["P", 0.125, 0.125, 0.3123], ["P", 0.375, 0.375, 0.3123], ["P", 0.125, 0.625, 0.3123], ["P", 0.375, 0.875, 0.3123], ["P", 0.625, 0.125, 0.3123], ["P", 0.875, 0.375, 0.3123], ["P", 0.625, 0.625, 0.3123], ["P", 0.875, 0.875, 0.3123], ["In", 0.0, 0.0, 0.2677], ["In", 0.25, 0.25, 0.2677], ["In", 0.0, 0.5, 0.2677], ["In", 0.25, 0.75, 0.2677], ["In", 0.5, 0.0, 0.2677], ["In", 0.75, 0.25, 0.2677], ["In", 0.5, 0.5, 0.2677], ["In", 0.75, 0.75, 0.2677], ["P", 0.125, 0.375, 0.2231], ["P", 0.375, 0.125, 0.2231], ["P", 0.125, 0.875, 0.2231], ["P", 0.375, 0.625, 0.2231], ["P", 0.625, 0.375, 0.2231], ["P", 0.875, 0.125, 0.2231], ["P", 0.625, 0.875, 0.2231], ["P", 0.875, 0.625, 0.2231], ["In", 0.0, 0.25, 0.1785], ["In", 0.25, 0.0, 0.1785], ["In", 0.0, 0.75, 0.1785], ["In", 0.25, 0.5, 0.1785], ["In", 0.5, 0.25, 0.1785], ["In", 0.75, 0.0, 0.1785], ["In", 0.5, 0.75, 0.1785], ["In", 0.75, 0.5, 0.1785], ["P", 0.125, 0.125, 0.1338], ["P", 0.375, 0.375, 0.1338], ["P", 0.125, 0.625, 0.1338], ["P", 0.375, 0.875, 0.1338], ["P", 0.625, 0.125, 0.1338], ["P", 0.875, 0.375, 0.1338], ["P", 0.625, 0.625, 0.1338], ["P", 0.875, 0.875, 0.1338], ["In", 0.0042, 0.9939, 0.0907], ["In", 0.2467, 0.2553, 0.0887], ["In", 0.0043, 0.4958, 0.088], ["In", 0.2571, 0.7443, 0.0901], ["In", 0.4976, 0.001, 0.0899], ["In", 0.7499, 0.2511, 0.0894], ["In", 0.5071, 0.4933, 0.0886], ["In", 0.7511, 0.7511, 0.0884], ["P", 0.1204, 0.3672, 0.0397], ["P", 0.3809, 0.1346, 0.0431], ["P", 0.1312, 0.8703, 0.0453], ["P", 0.3772, 0.6167, 0.0453], ["P", 0.6267, 0.3655, 0.0416], ["P", 0.8804, 0.1201, 0.0474], ["P", 0.6173, 0.874, 0.0452], ["P", 0.892, 0.6336, 0.0416], ["In", 0.9894, 0.234, 0.995], ["In", 0.232, 0.0242, 0.0067], ["In", 0.0524, 0.7206, 0.9969], ["In", 0.2652, 0.4838, 0.9971], ["In", 0.5231, 0.2031, 0.989], ["In", 0.7493, 0.0037, 0.0057], ["In", 0.503, 0.738, 0.0003], ["In", 0.7488, 0.5142, 0.0063], ["Ti", 0.6711, 0.1604, 0.8473], ["Mg", 0.2555, 0.6662, 0.583], ["O", 0.1581, 0.6057, 0.9706], ["O", 0.3014, 0.0156, 0.5772], ["O", 0.9039, 0.8863, 0.8179], ["N", 0.9035, 0.0864, 0.7261], ["Mg", 0.9188, 0.0548, 0.6573], ["O", 0.4828, 0.544, 0.7016], ["Ti", 0.5409, 0.8856, 0.851], ["O", 0.2137, 0.3629, 0.9415], ["Mg", 0.4381, 0.9657, 0.5442], ["O", 0.2518, 0.9562, 0.947], ["O", 0.7423, 0.071, 0.6648], ["Mg", 0.8243, 0.7678, 0.6369], ["Mg", 0.6279, 0.4977, 0.6765], ["Mg", 0.6038, 0.3191, 0.7699], ["O", 0.4654, 0.9249, 0.646], ["Mg", 0.4458, 0.8275, 0.7675], ["Mg", 0.3725, 0.3432, 0.919], ["Mg", 0.2875, 0.0122, 0.8269], ["O", 0.4791, 0.7639, 0.9396], ["O", 0.1157, 0.6351, 0.4751], ["Mg", 0.1851, 0.8854, 0.7069], ["Mg", 0.8737, 0.8531, 0.9247], ["O", 0.3632, 0.6132, 0.6245], ["Mg", 0.0142, 0.2732, 0.6167], ["Mg", 0.728, 0.8922, 0.5745], ["O", 0.1152, 0.409, 0.8219], ["Mg", 0.166, 0.0872, 0.6028], ["Mg", 0.8899, 0.5507, 0.6715], ["O", 0.4482, 0.7592, 0.8314], ["Mg", 0.1738, 0.2107, 0.9252], ["O", 0.6466, 0.7944, 0.8718], ["Mg", 0.4998, 0.1681, 0.6939], ["Mg", 0.2901, 0.7848, 0.8503], ["Mg", 0.8403, 0.7395, 0.8417], ["O", 0.014, 0.5382, 0.9058], ["Mg", 0.9989, 0.712, 0.5185], ["O", 0.2448, 0.6371, 0.8813], ["O", 0.2441, 0.5363, 0.7082], ["Ti", 0.2507, 0.6404, 0.7526], ["Ti", 0.7345, 0.1037, 0.7203], ["Mg", 0.6464, 0.0774, 0.523], ["Mg", 0.1083, 0.2432, 0.5251], ["Ti", 0.7066, 0.6461, 0.5262], ["O", 0.8251, 0.1557, 0.8525], ["O", 0.0715, 0.1266, 0.6478], ["O", 0.3524, 0.5768, 0.7871], ["Mg", 0.0505, 0.7907, 0.8009], ["Mg", 0.2986, 0.1025, 0.7532], ["O", 0.0942, 0.7117, 0.5779], ["O", 0.757, 0.8649, 0.7335], ["O", 0.6805, 0.8541, 0.6366], ["Mg", 0.1932, 0.9659, 0.5222], ["Mg", 0.5909, 0.6482, 0.8366], ["Mg", 0.4999, 0.5184, 0.7615], ["O", 0.3618, 0.385, 0.6561], ["O", 0.3818, 0.509, 0.9485], ["O", 0.654, 0.2836, 0.8795], ["Mg", 0.3161, 0.3447, 0.7232], ["O", 0.3849, 0.9427, 0.8714], ["O", 0.0399, 0.8669, 0.7443], ["O", 0.4865, 0.0334, 0.9559], ["O", 0.6078, 0.0348, 0.8739], ["Mg", 0.0104, 0.992, 0.8459], ["O", 0.838, 0.5085, 0.8549], ["O", 0.2936, 0.7837, 0.7389], ["O", 0.9484, 0.2579, 0.5393], ["O", 0.341, 0.1878, 0.7064], ["Mg", 0.5486, 0.0539, 0.7778], ["Mg", 0.9312, 0.1528, 0.8979], ["O", 0.8233, 0.688, 0.6953], ["N", 0.6864, 0.254, 0.7184], ["Mg", 0.6371, 0.0153, 0.9309], ["N", 0.7368, 0.6824, 0.7972], ["O", 0.7418, 0.9047, 0.9538], ["O", 0.212, 0.3636, 0.5005], ["Mg", 0.1714, 0.5097, 0.9217], ["O", 0.7052, 0.2934, 0.5822], ["Mg", 0.3995, 0.2774, 0.8139], ["O", 0.0307, 0.8058, 0.9421], ["O", 0.9506, 0.9861, 0.9024], ["Mg", 0.4999, 0.3293, 0.6184], ["O", 0.1506, 0.3245, 0.7322], ["Mg", 0.4239, 0.7242, 0.5177], ["O", 0.3901, 0.9859, 0.7799], ["Mg", 0.4531, 0.5335, 0.5828], ["O", 0.8719, 0.182, 0.6153], ["O", 0.5509, 0.2025, 0.8101], ["Mg", 0.7624, 0.9184, 0.7886], ["Mg", 0.401, 0.6373, 0.9113], ["O", 0.856, 0.6154, 0.6134], ["Mg", 0.8656, 0.1819, 0.793], ["O", 0.3836, 0.3886, 0.8597], ["O", 0.1625, 0.0489, 0.7258], ["O", 0.0892, 0.1601, 0.8793], ["O", 0.8172, 0.6927, 0.9103], ["Ti", 0.3634, 0.5335, 0.6702], ["Mg", 0.6226, 0.8802, 0.6955], ["N", 0.81, 0.037, 0.5452], ["O", 0.5926, 0.4826, 0.8124], ["Ti", 0.3373, 0.9006, 0.6158], ["N", 0.3895, 0.8004, 0.5768], ["Ti", 0.2387, 0.3654, 0.6054], ["Mg", 0.5507, 0.4933, 0.9488], ["O", 0.6468, 0.7361, 0.565], ["O", 0.5104, 0.4086, 0.5018], ["O", 0.558, 0.1935, 0.6406], ["Mg", 0.1632, 0.5249, 0.5205], ["O", 0.0013, 0.5507, 0.5352], ["O", 0.0191, 0.8874, 0.4999], ["Mg", 0.5997, 0.0322, 0.6296], ["O", 0.682, 0.1424, 0.9693], ["Mg", 0.0785, 0.7021, 0.897], ["Mg", 0.9045, 0.8323, 0.7101], ["Mg", 0.5452, 0.8074, 0.6061], ["Mg", 0.1615, 0.1971, 0.6904], ["O", 0.8885, 0.8342, 0.5757], ["O", 0.2737, 0.1711, 0.8086], ["O", 0.5302, 0.3289, 0.9458], ["Mg", 0.2712, 0.4959, 0.8319], ["O", 0.073, 0.9811, 0.5724], ["O", 0.7662, 0.4583, 0.9439], ["N", 0.5927, 0.6549, 0.485], ["O", 0.3868, 0.371, 0.5783], ["N", 0.1446, 0.1109, 0.4864], ["Mg", 0.0862, 0.969, 0.9343], ["O", 0.9439, 0.8811, 0.6556], ["Mg", 0.5541, 0.4185, 0.8639], ["N", 0.696, 0.5106, 0.7367], ["O", 0.5647, 0.7496, 0.7335], ["Mg", 0.7577, 0.5013, 0.7996], ["O", 0.1273, 0.6447, 0.7817], ["O", 0.9989, 0.6925, 0.8466], ["Mg", 0.1021, 0.4517, 0.6893], ["Ti", 0.0023, 0.5641, 0.5973], ["Ti", 0.9416, 0.947, 0.5451], ["O", 0.1078, 0.1138, 0.9713], ["O", 0.7179, 0.2267, 0.5065], ["N", 0.8484, 0.3519, 0.7794], ["O", 0.5773, 0.0354, 0.7195], ["Mg", 0.3609, 0.4058, 0.5214], ["O", 0.1461, 0.3396, 0.6496], ["O", 0.0239, 0.1115, 0.8005], ["Ti", 0.797, 0.3889, 0.7257], ["Ti", 0.7113, 0.692, 0.742], ["Mg", 0.1292, 0.2325, 0.8279], ["Ti", 0.3716, 0.0226, 0.9208], ["O", 0.3336, 0.1687, 0.9148], ["Mg", 0.0225, 0.3825, 0.7639], ["Ti", 0.0243, 0.0284, 0.7517], ["O", 0.1783, 0.4893, 0.5831], ["O", 0.5872, 0.9816, 0.5725], ["O", 0.5788, 0.481, 0.6179], ["Ti", 0.8567, 0.5417, 0.9066], ["O", 0.3419, 0.5813, 0.535], ["O", 0.5036, 0.0487, 0.4995], ["O", 0.7407, 0.4962, 0.5416], ["O", 0.1675, 0.2434, 0.5803], ["Ti", 0.8255, 0.1935, 0.5621], ["O", 0.8938, 0.4029, 0.472], ["O", 0.7708, 0.4153, 0.6617], ["O", 0.1646, 0.8921, 0.8359], ["O", 0.2064, 0.8732, 0.6462], ["O", 0.9381, 0.4183, 0.5958], ["Mg", 0.0594, 0.8437, 0.6141], ["Mg", 0.7268, 0.2437, 0.6454], ["Mg", 0.6436, 0.3589, 0.5305], ["O", 0.8944, 0.2488, 0.9437], ["O", 0.9504, 0.4493, 0.7145], ["Mg", 0.0082, 0.527, 0.8407], ["Mg", 0.7586, 0.4619, 0.6026], ["O", 0.7255, 0.0873, 0.7845], ["O", 0.4403, 0.358, 0.7621], ["O", 0.0502, 0.5684, 0.6498], ["O", 0.6266, 0.6188, 0.9791], ["Mg", 0.7277, 0.2882, 0.9357], ["N", 0.3318, 0.8601, 0.4897], ["Mg", 0.6413, 0.712, 0.9242], ["O", 0.8256, 0.7179, 0.5007], ["O", 0.5951, 0.9091, 0.8022], ["O", 0.5583, 0.5708, 0.8936], ["Mg", 0.9012, 0.4238, 0.5315]]}, "structure_after_r2scan": {"lattice_angstrom": [[11.81, 0.0, 0.0], [0.0, 11.81, 0.0], [0.0, 0.0, 33.09]], "sites_fractional": [["In", 0.035, 0.0131, 0.4478], ["In", 0.2223, 0.2379, 0.4473], ["In", 0.9989, 0.5186, 0.446], ["In", 0.2392, 0.7492, 0.4477], ["In", 0.4356, 0.9676, 0.449], ["In", 0.7848, 0.271, 0.4487], ["In", 0.525, 0.508, 0.4499], ["In", 0.7191, 0.7336, 0.4436], ["P", 0.1185, 0.3799, 0.4018], ["P", 0.3685, 0.1304, 0.4031], ["P", 0.1281, 0.8746, 0.399], ["P", 0.3748, 0.6173, 0.406], ["P", 0.635, 0.3732, 0.4033], ["P", 0.8811, 0.1186, 0.4059], ["P", 0.6091, 0.8836, 0.4055], ["P", 0.8682, 0.6334, 0.4001], ["In", 0.9981, 0.2488, 0.358], ["In", 0.252, 0.0035, 0.3564], ["In", 0.9992, 0.7522, 0.3564], ["In", 0.2511, 0.499, 0.3583], ["In", 0.5024, 0.2511, 0.3591], ["In", 0.7471, 0.9991, 0.3597], ["In", 0.4965, 0.7461, 0.3592], ["In", 0.7506, 0.4991, 0.3568], ["P", 0.125, 0.125, 0.3123], ["P", 0.375, 0.375, 0.3123], ["P", 0.125, 0.625, 0.3123], ["P", 0.375, 0.875, 0.3123], ["P", 0.625, 0.125, 0.3123], ["P", 0.875, 0.375, 0.3123], ["P", 0.625, 0.625, 0.3123], ["P", 0.875, 0.875, 0.3123], ["In", 0.0, 0.0, 0.2677], ["In", 0.25, 0.25, 0.2677], ["In", 0.0, 0.5, 0.2677], ["In", 0.25, 0.75, 0.2677], ["In", 0.5, 0.0, 0.2677], ["In", 0.75, 0.25, 0.2677], ["In", 0.5, 0.5, 0.2677], ["In", 0.75, 0.75, 0.2677], ["P", 0.125, 0.375, 0.2231], ["P", 0.375, 0.125, 0.2231], ["P", 0.125, 0.875, 0.2231], ["P", 0.375, 0.625, 0.2231], ["P", 0.625, 0.375, 0.2231], ["P", 0.875, 0.125, 0.2231], ["P", 0.625, 0.875, 0.2231], ["P", 0.875, 0.625, 0.2231], ["In", 0.0, 0.25, 0.1785], ["In", 0.25, 0.0, 0.1785], ["In", 0.0, 0.75, 0.1785], ["In", 0.25, 0.5, 0.1785], ["In", 0.5, 0.25, 0.1785], ["In", 0.75, 0.0, 0.1785], ["In", 0.5, 0.75, 0.1785], ["In", 0.75, 0.5, 0.1785], ["P", 0.125, 0.125, 0.1338], ["P", 0.375, 0.375, 0.1338], ["P", 0.125, 0.625, 0.1338], ["P", 0.375, 0.875, 0.1338], ["P", 0.625, 0.125, 0.1338], ["P", 0.875, 0.375, 0.1338], ["P", 0.625, 0.625, 0.1338], ["P", 0.875, 0.875, 0.1338], ["In", 0.0019, 0.9965, 0.09], ["In", 0.2477, 0.2524, 0.088], ["In", 0.0028, 0.495, 0.087], ["In", 0.2516, 0.7502, 0.0906], ["In", 0.4972, 0.0004, 0.0892], ["In", 0.7485, 0.2527, 0.0888], ["In", 0.508, 0.4921, 0.0888], ["In", 0.75, 0.7516, 0.0883], ["P", 0.1241, 0.3675, 0.0383], ["P", 0.3755, 0.1282, 0.0419], ["P", 0.1234, 0.8684, 0.044], ["P", 0.3866, 0.6324, 0.048], ["P", 0.6195, 0.3608, 0.0404], ["P", 0.886, 0.1307, 0.046], ["P", 0.6239, 0.8801, 0.0439], ["P", 0.8803, 0.6282, 0.0415], ["In", 0.9998, 0.2339, 0.9905], ["In", 0.23, 0.0154, 0.0034], ["In", 0.0354, 0.7189, 0.997], ["In", 0.2626, 0.5099, 0.0052], ["In", 0.5122, 0.2023, 0.9873], ["In", 0.7538, 0.0171, 0.0044], ["In", 0.5097, 0.7465, 0.9986], ["In", 0.7383, 0.5095, 0.0033], ["Ti", 0.6551, 0.1622, 0.8513], ["Mg", 0.2592, 0.6632, 0.5823], ["O", 0.1362, 0.5954, 0.9748], ["O", 0.2982, 0.0143, 0.5742], ["O", 0.9159, 0.8878, 0.8082], ["N", 0.9096, 0.0562, 0.719], ["Mg", 0.9213, 0.0419, 0.6534], ["O", 0.4854, 0.5365, 0.7001], ["Ti", 0.5428, 0.8799, 0.8487], ["O", 0.1962, 0.3418, 0.9288], ["Mg", 0.4359, 0.9631, 0.5417], ["O", 0.2457, 0.94, 0.9448], ["O", 0.7476, 0.0616, 0.6594], ["Mg", 0.8206, 0.7562, 0.6336], ["Mg", 0.6332, 0.4933, 0.6751], ["Mg", 0.6092, 0.2912, 0.7596], ["O", 0.4607, 0.9481, 0.6432], ["Mg", 0.4471, 0.8201, 0.7646], ["Mg", 0.3519, 0.3176, 0.911], ["Mg", 0.2941, 0.0079, 0.8254], ["O", 0.478, 0.768, 0.9383], ["O", 0.1191, 0.6376, 0.4739], ["Mg", 0.1833, 0.8716, 0.7054], ["Mg", 0.865, 0.8428, 0.9239], ["O", 0.3662, 0.6063, 0.6229], ["Mg", 0.013, 0.2692, 0.6152], ["Mg", 0.7297, 0.8791, 0.5683], ["O", 0.1127, 0.3994, 0.8185], ["Mg", 0.1623, 0.0854, 0.5996], ["Mg", 0.8916, 0.5422, 0.6677], ["O", 0.4506, 0.7578, 0.8247], ["Mg", 0.1631, 0.1888, 0.9187], ["O", 0.6428, 0.7823, 0.8698], ["Mg", 0.4674, 0.0969, 0.6787], ["Mg", 0.2908, 0.7799, 0.8449], ["Mg", 0.8431, 0.7427, 0.8351], ["O", 0.0169, 0.535, 0.9036], ["Mg", 0.9941, 0.7115, 0.5185], ["O", 0.2418, 0.6472, 0.8796], ["O", 0.24, 0.5452, 0.7033], ["Ti", 0.2551, 0.6317, 0.7512], ["Ti", 0.7437, 0.0946, 0.7156], ["Mg", 0.6461, 0.0715, 0.5195], ["Mg", 0.1062, 0.2431, 0.5224], ["Ti", 0.7039, 0.6372, 0.523], ["O", 0.8081, 0.156, 0.8519], ["O", 0.0708, 0.1197, 0.6452], ["O", 0.3548, 0.5582, 0.7838], ["Mg", 0.0558, 0.7793, 0.7965], ["Mg", 0.2948, 0.0886, 0.7509], ["O", 0.097, 0.7036, 0.5734], ["O", 0.7621, 0.8526, 0.7297], ["O", 0.6775, 0.8459, 0.6331], ["Mg", 0.1946, 0.9658, 0.5199], ["Mg", 0.5878, 0.6471, 0.8318], ["Mg", 0.5043, 0.501, 0.76], ["O", 0.3576, 0.3788, 0.6558], ["O", 0.3461, 0.5219, 0.9491], ["O", 0.6376, 0.2827, 0.8837], ["Mg", 0.3267, 0.3205, 0.7156], ["O", 0.3835, 0.9271, 0.8691], ["O", 0.0429, 0.8434, 0.739], ["O", 0.4765, 0.0306, 0.9559], ["O", 0.5966, 0.0301, 0.8753], ["Mg", 0.0221, 0.9857, 0.8421], ["O", 0.8329, 0.5002, 0.8559], ["O", 0.2969, 0.7761, 0.738], ["O", 0.9438, 0.2523, 0.533], ["O", 0.3305, 0.1611, 0.7], ["Mg", 0.5559, 0.0452, 0.7737], ["Mg", 0.9239, 0.1324, 0.8937], ["O", 0.8193, 0.6774, 0.6903], ["N", 0.7191, 0.2479, 0.7134], ["Mg", 0.6278, 0.0123, 0.9324], ["N", 0.7385, 0.6769, 0.794], ["O", 0.7464, 0.9159, 0.9538], ["O", 0.212, 0.3632, 0.498], ["Mg", 0.1711, 0.5002, 0.9263], ["O", 0.7066, 0.2858, 0.5793], ["Mg", 0.4013, 0.2697, 0.8085], ["O", 0.0228, 0.796, 0.9408], ["O", 0.9467, 0.9662, 0.8965], ["Mg", 0.4948, 0.3217, 0.6204], ["O", 0.1594, 0.3196, 0.7284], ["Mg", 0.4269, 0.7207, 0.5169], ["O", 0.3976, 0.981, 0.7777], ["Mg", 0.4558, 0.5257, 0.5824], ["O", 0.875, 0.1763, 0.6112], ["O", 0.5567, 0.1945, 0.8077], ["Mg", 0.7681, 0.9181, 0.7827], ["Mg", 0.3863, 0.6457, 0.9119], ["O", 0.8565, 0.6083, 0.6078], ["Mg", 0.8597, 0.1837, 0.7937], ["O", 0.3782, 0.376, 0.8546], ["O", 0.1563, 0.033, 0.7264], ["O", 0.0814, 0.1347, 0.873], ["O", 0.8083, 0.6828, 0.9133], ["Ti", 0.3648, 0.5296, 0.6693], ["Mg", 0.6312, 0.8728, 0.6929], ["N", 0.8094, 0.0314, 0.5416], ["O", 0.589, 0.4851, 0.8131], ["Ti", 0.3342, 0.903, 0.6135], ["N", 0.3876, 0.8007, 0.576], ["Ti", 0.2362, 0.3608, 0.6035], ["Mg", 0.5107, 0.4885, 0.9502], ["O", 0.6411, 0.7279, 0.5611], ["O", 0.5066, 0.4008, 0.4988], ["O", 0.5565, 0.182, 0.6387], ["Mg", 0.1652, 0.5263, 0.5189], ["O", 0.9989, 0.5442, 0.5286], ["O", 0.0177, 0.8868, 0.4962], ["Mg", 0.6152, 0.0266, 0.6236], ["O", 0.6741, 0.1481, 0.9671], ["Mg", 0.0773, 0.6958, 0.894], ["Mg", 0.9078, 0.8213, 0.7051], ["Mg", 0.5446, 0.8066, 0.6017], ["Mg", 0.1531, 0.1819, 0.6905], ["O", 0.89, 0.8228, 0.568], ["O", 0.2735, 0.1637, 0.805], ["O", 0.4859, 0.3279, 0.9466], ["Mg", 0.265, 0.4836, 0.8278], ["O", 0.0742, 0.9738, 0.5697], ["O", 0.7797, 0.4467, 0.9447], ["N", 0.5903, 0.6507, 0.482], ["O", 0.3867, 0.3652, 0.5776], ["N", 0.146, 0.1098, 0.4841], ["Mg", 0.0782, 0.9548, 0.9326], ["O", 0.9416, 0.868, 0.6496], ["Mg", 0.5421, 0.4197, 0.8633], ["N", 0.6952, 0.5012, 0.7353], ["O", 0.5677, 0.7465, 0.7304], ["Mg", 0.7539, 0.4941, 0.7991], ["O", 0.1344, 0.6327, 0.7821], ["O", 0.994, 0.687, 0.8436], ["Mg", 0.1076, 0.4488, 0.6867], ["Ti", 0.0035, 0.5561, 0.5937], ["Ti", 0.9423, 0.9441, 0.5418], ["O", 0.1043, 0.101, 0.9676], ["O", 0.713, 0.2208, 0.5032], ["N", 0.8575, 0.3534, 0.7789], ["O", 0.582, 0.0263, 0.7154], ["Mg", 0.3597, 0.4019, 0.5209], ["O", 0.1423, 0.3357, 0.6465], ["O", 0.0144, 0.1106, 0.7961], ["Ti", 0.8073, 0.3873, 0.7254], ["Ti", 0.7116, 0.6842, 0.7395], ["Mg", 0.1259, 0.2216, 0.8239], ["Ti", 0.3676, 0.0041, 0.9189], ["O", 0.322, 0.144, 0.9068], ["Mg", 0.0321, 0.3785, 0.762], ["Ti", 0.0166, 0.0063, 0.7517], ["O", 0.1775, 0.4843, 0.58], ["O", 0.589, 0.9691, 0.568], ["O", 0.5798, 0.4706, 0.617], ["Ti", 0.8595, 0.5371, 0.9068], ["O", 0.3455, 0.5783, 0.5338], ["O", 0.5005, 0.0484, 0.4974], ["O", 0.735, 0.4882, 0.5384], ["O", 0.1643, 0.2402, 0.5773], ["Ti", 0.8252, 0.1887, 0.559], ["O", 0.8843, 0.4026, 0.4691], ["O", 0.7759, 0.4142, 0.6585], ["O", 0.1677, 0.8886, 0.8295], ["O", 0.2068, 0.8646, 0.6435], ["O", 0.9389, 0.4113, 0.5907], ["Mg", 0.0613, 0.8341, 0.6106], ["Mg", 0.7285, 0.2387, 0.645], ["Mg", 0.6378, 0.35, 0.5286], ["O", 0.8996, 0.23, 0.94], ["O", 0.9571, 0.4465, 0.712], ["Mg", 0.0026, 0.5157, 0.8392], ["Mg", 0.7571, 0.4545, 0.6], ["O", 0.7323, 0.0822, 0.7757], ["O", 0.4494, 0.3385, 0.7555], ["O", 0.0492, 0.5622, 0.6456], ["O", 0.6103, 0.6065, 0.9766], ["Mg", 0.741, 0.2821, 0.9343], ["N", 0.3335, 0.8587, 0.4885], ["Mg", 0.6303, 0.6911, 0.9206], ["O", 0.8219, 0.7111, 0.4977], ["O", 0.6074, 0.9093, 0.8021], ["O", 0.5357, 0.5645, 0.8949], ["Mg", 0.8968, 0.4179, 0.5287]]}, "definitions": "The barrier for holes is the channel's valence edge less the insulator's, and that for electrons is the insulator's conduction edge less the channel's. By our own rule, the glass's valence edge passes over one filled level for every 20 anions, which in oxides usually puts it 0.2 to 0.7 eV under the highest, and with nitrogen can put it further. Its conduction edge passes over up to as many empty levels that are spread over fewer than ten atoms.", "run_times": ["r²SCAN and HSE06 on the channel's crystal in our DFT code (8 atoms): 28 s on 16 vCPUs (AMD EPYC).", "melt, quench and vibrations of the glass with PET-MAD, 6 runs (118 atoms): 1,181 to 2,520 s each on 4 vCPUs (AMD EPYC, Intel Xeon).", "r²SCAN relaxation of the glass in our DFT code, 6 runs (118 atoms): 210 to 645 s each on 16 vCPUs (AMD EPYC, Intel Xeon).", "levels of the glass in our DFT code, once with HSE06 and twice with dielectric-dependent PBE0, 6 runs (118 atoms): 359 to 879 s each on 16 vCPUs (AMD EPYC, Intel Xeon).", "melt and quench of the insulator on the channel with PET-MAD, 10 runs (271 atoms): 895 to 1,420 s each on 16 vCPUs (AMD EPYC, Intel Xeon).", "r²SCAN relaxation of the stack in our DFT code, 10 runs (271 atoms): 214 to 830 s each on 16 vCPUs (AMD EPYC, Intel Xeon)."]}